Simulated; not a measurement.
{"formula": "HoTaO4", "space_group": "C2/c", "property": "point defect", "of": {"defect": "Ho vacancy"}, "method": {"name": "r²SCAN supercell at one k-point, searched from several starting structures in PBEsol, corrected for its size, and set against HSE06's band edges", "program": "VASP 6.6.1, with our DFT code for the band edges and the permittivity, and pydefect 0.10.1 for the correction", "known_error": "This sort of defect wasn't checked systematically, but donors' levels deeper than 0.1 eV were 0.4 eV from measured ones on average, and anion vacancies' 0.6 eV, and localised holes were up to 0.8 eV too deep; formation energies were 0.5 eV off for Schottky and Frenkel pairs, nearly all in halides, and a like calculation of neutral oxygen vacancies was 0.8 eV off."}, "notes": ["Charges from +3 to −3 were calculated, in a supercell of 60 atoms whose images lie 9.8 Å apart. There, at one mean-value k-point, away from Γ, VASP relaxed 59 defect structures with PBEsol, and then, with r²SCAN, the best at each charge that the defect held. A relaxation stops, often at its first step in the second functional, once it is predicted to gain under 4 meV more in the first or 8 meV in the second, and that gain is counted. One that runs out of steps may have up to 50 meV left. The size correction (after Kumagai and Oba) uses a static permittivity of 13 to 29 by axis.", "The remaining notes are on the crystal's structure and ground state.", "Ho is calculated as trivalent, with its 4f electrons held in the core, so their moment and levels are left out. Its PAW file is pslibrary's, regenerated with an added f projector that was set by agreement with VASP.", "The gap in r²SCAN is usually too narrow, but the 4f levels that are left out, above all Pr's and Tb's, can really lie inside a wide gap, and make the real one narrower still.", "The ground state's values with spin–orbit coupling are our DFT code's without it, plus the changes that VASP finds in r²SCAN, since our DFT code can't add it with our PAW files that hold 4f electrons in the core."], "caution": "Some of these results are doubtful; see the notes after them.", "values": {"host_band_gap_eV": 5.72, "stable_charges": null, "transition_levels": [{"charges": "0/-2", "above_valence_band_eV": null, "below_conduction_band_eV": null}, {"charges": "-2/-3", "above_valence_band_eV": 1.37, "below_conduction_band_eV": 4.35, "kind": "hole localised at the defect"}], "formation_energy_with_fermi_level_at_valence_band_top_eV": {"+2": 3.73, "0": null, "-1": 7.78, "-2": 9.03, "-3": 10.4}, "formation_energy_with_fermi_level_in_mid_gap_eV": 1.82, "growth_for_these_energies": {"favours_the_defect": "most", "chemical_potentials_from_elements_at_0_K_eV": {"Ho": -9.06}, "in_equilibrium_with": ["O₂ gas at 1000 K and 1 bar", "solid HoTa₃O₉ from the Materials Project"]}, "opposite_growth": {"chemical_potentials_from_elements_at_0_K_eV": {"Ho": -2.95}, "in_equilibrium_with": ["elemental Ta", "solid Ho₃TaO₇ (structure by analogy)"], "adds_to_formation_energy_eV": 6.11}, "unpaired_electrons_outside_4f_shells": {"-2": 1, "-3": 0}, "capture_of_a_carrier": {"charge_before": -2, "captures": "electron", "zero_phonon_line_eV": 4.35, "relaxation_energy_eV": 1.4, "mean_phonon_energy_meV": 45, "huang_rhys_factor": 31.0, "classical_barrier_to_nonradiative_capture_eV": 1.56, "emission_peak_if_radiative_eV": 2.95, "emission_width_at_300_K_eV": 0.71}}, "structure": {"cell": {"a": 6.963, "b": 10.901, "c": 5.048, "beta": 130.83}, "sites": [["Ho", "4e", 0, 0.1312, 0.25], ["Ta", "4e", 0, 0.6026, 0.25], ["O", "8f", 0.1587, 0.2894, 0.6604], ["O", "8f", 0.2442, 0.4687, 0.2133]], "relaxed_in": "r²SCAN", "starting_structure": "a calculated one from the Materials Project"}, "ground_state": {"method": "r²SCAN", "program": "our DFT code", "energy_above_hull_meV_per_atom": 0, "magnetic_order_without_4f_moments": "none"}, "notes_on_the_results": {"notes": ["Aligned by the mean electrostatic potential, HSE06's valence-band top lies 0.71 eV below r²SCAN's, and its conduction-band bottom 0.37 eV above r²SCAN's, whose gap is 4.64 eV with the supercell's settings. These values leave out spin–orbit coupling, which narrows the ground state's gap by 0.04 eV. The 4f electrons of Ho are held in the core, so any band edge, level or trapping that they would bring is left out. Unless it is said below, a deep level stays put while those edges move, so its depth changes by that edge's shift.", "The level (0/−2) isn't settled: at a charge of 0, its hole might trap itself in so polar a crystal, and no distortion that would trap it was calculated. At the level (−2/−3) the hole is localised on a pair of O that were 2.77 Å apart. Its energy is taken from the orbital that it empties, in the distorted cell with that orbital filled, since r²SCAN would spread it out, and moves with the valence-band top from r²SCAN to HSE06.", "At a charge of −3, its 8 nearest O (at first 2.28 to 2.43 Å away) move about 0.15 Å outwards. At a charge of +2, with one unpaired electron and 89% of the atoms' spin on three O, one O atom nearby moves 2.4 Å, into the empty site, and then has 2 O at 1.36 to 1.39 Å. At a charge of −2 the defect has the localised hole. It is shared by two O, which close from 2.77 to 2.40 Å and hold 48% and 36% of its orbital.", "At a charge of −1 it or the atoms near it can rearrange, but the best such structure that was found misses being stable by 0.07 eV where it comes nearest: one O atom nearby moves 1.0 Å, and then has 1 O at 1.48 Å.", "At a charge of −2 the defect can capture an electron from the conduction-band bottom, which frees 4.35 eV. The atoms then move, by 4.0 amu^½ Å in mass-weighted distance, and give 1.40 eV to phonons, so the emission peaks at 2.95 eV. Of that relaxation, 0.43 eV is the correction for the cell's size, mostly for the ions' polarisation beyond it. The motion and its forces are only those within the cell. By the forces that set off that motion, the phonons' mean energy is 45 meV, and so the Huang–Rhys factor is 31. That makes the band 0.59 eV wide at half its height in the cold, and 0.71 eV at 300 K. The two states' parabolas cross 1.6 eV up, which is the classical barrier to capture without light. Any error in HSE06's gap passes into these energies. Stiff modes rule the phonons' mean energy, so the Huang–Rhys factor is a lower bound. The electron is taken from its band's edge, though by this method it first traps itself in this crystal, by 0.63 eV, which would lower the zero-phonon line by as much. In our tests in GaN, this method's emission peaks were 0.15 to 0.9 eV too low.", "At a charge of +1 at least one starting structure didn't settle, or rearranged the whole cell, and is left out. At a charge of −1 or above, the vacancy's holes can bond the anions around it in many ways. So further starting structures brought those anions together, or moved one towards the empty site. The most promising new structures, if any, were also relaxed in r²SCAN, and count where it finds them clearly lower. A still lower one isn't ruled out.", "These further numbers aren't settled. A state at a charge of 0 isn't counted, since this method can't put a further, loosely held hole on the same footing as the trapped first one. If it is counted, then by r²SCAN's own states, at +3, +2, +1, 0, −1 and −3, without the trapped one, (+2/0) lies 1.30 eV above the valence-band top, (0/−3) lies 1.35 eV above the valence-band top and the metastable (0/−1) lies 1.44 eV above the valence-band top.", "With the Fermi level at the valence-band top, Ta on Ho's site and a distant vacancy of Ta together cost 3.8 eV less, so there this vacancy may turn into such a pair. By this method a hole also traps itself in the perfect crystal, by 0.45 eV, so no more than the rest of its depth binds it to the defect. Whether a charge more positive than 0 is stable isn't known, since that turns on an energy that this method can't give.", "These numbers aren't settled, and are only for information. The charges that came out stable are +2, −2 and −3. With the Fermi level at the valence-band top, the formation energy came out at 3.93 eV at a charge of +3, 5.08 eV at +1 and 7.70 eV or less at 0. A bound isn't a run's energy, but that of the next charge with a weakly bound carrier added. Counted from the valence-band top, the runs put the level (+2/−2) at 1.33 eV.", "O₂ is taken as no richer than at 1000 K and 1 bar, and all else is at 0 K. With the Fermi level less than 2.25 eV below the conduction-band bottom its energy is below zero, so it would form until it had pushed the Fermi level back.", "The size correction reaches 1.7 eV, so the energy at a charge of −3 is less sure. Only the nearest neighbours are listed, so longer bonds may be left out. In such a compound of Ta, HSE06's gap may be too wide as well as too narrow, and the levels' depths err with it. The edges' error also passes into the formation energies of charged states, and of those with a shallow or localised carrier.", "Another form of this crystal is 3 meV per atom lower, so this one may be unstable to a distortion that this supercell can't hold."]}, "run_times": {"this_property": ["Our DFT code, r²SCAN single point (12 atoms, 75 k-points): 6 s on 4 vCPUs (AMD EPYC 9R45).", "Our DFT code, HSE06 single point with band energies (12 atoms, 45 k-points, bands at 4 k-points): 52 s on 16 vCPUs (Intel Xeon).", "Our DFT code, r²SCAN single point with band energies (12 atoms, 147 k-points, bands at 4 k-points): 11 s on 4 vCPUs (Intel Xeon 6975P-C).", "Our DFT code, r²SCAN DFPT Γ-point phonons, permittivity and Born charges with their ground state (12 atoms, 75 k-points, 144-point k-mesh for the field's response in a reduced basis, 672-point k-mesh for the sum of the electric susceptibility): 11 min on 4 vCPUs (Intel Xeon 6975P-C).", "pydefect, finite-size charge corrections, 71 runs: 1 to 4 s each on 4 vCPUs, summing to 2.9 min.", "Its runs, timed or not, include those on the perfect crystal, and any on an element, but not those behind its hull of competing phases."]}}